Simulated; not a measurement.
{"series": "The structure and bands of amorphous In–Ga–Zn oxides with Ga:Zn = 1:2", "what_changes": "In's share of the cations, and the rate of cooling where the members' names differ in it", "about": "These values are gathered from the members' own records, and the series may have further members that aren't given here. A pair of members is compared in the methods that have both. The methods disagree on it if two put it in opposite orders, each by more than any stated margin, and it's otherwise too close to tell if one is within that margin. Signs are counted likewise. A percentage is null where the mean size is within the margin. Agreement between methods doesn't show that they're right.", "quantities": [{"quantity": "gap, in eV", "methods_and_checks": ["Plane-wave PAW calculations in the DFT code, on periodic amorphous cells of about 72 metal atoms, which a learned potential quenched and r²SCAN relaxed. The other methods are single points there, and the nuclei are at rest. DD-PBE0 has 1/ε∞ of exact exchange, and HISS is a double range-separated hybrid. DD-RSH-CAM has Thomas and Fermi's range here, counting the d shells, which isn't fitted to ε(q) as the published method's is. Each value is from six to eight cells, which the methods share, so they can agree on a difference that is only the cells' scatter. Cells that began to crystallise were dropped, and r²SCAN aged the rest by keeping the lower forms that passing defects set off. Real films are sputtered or grown, and not quenched. The gap is from the highest filled level to the lowest empty one. The former is a localised tail state, so it isn't a Tauc gap. Before any ageing, eight cells of InGaZnO₄ that were three times as large had mean gaps at Γ 11 ± 4% narrower in r²SCAN and 7 ± 2% in HSE06 than eight of this size (with standard errors). So the gap isn't converged in size, probably since a larger cell holds a deeper tail state. Against measured films, r²SCAN's densities of InGaZnO₄, In₂O₃ and Ga₂O₃ were 2.3% off and the peaks of six bond lengths 0.9% (root mean squares), within our bars of 5 and 2%. Ten measured gaps, of eight compositions from In:Ga:Zn 1:0:1 to Ga₂O₃, were compared with the nearest of ours. On average HSE06's were 21% too narrow, which misses our bar of 15%, r²SCAN's 56%, TASK's 25% and those of G₀W₀ on r²SCAN 6%, while HISS's were 8% too wide, DD-PBE0's 9% and DD-RSH-CAM's 34%. A measured gap is an extrapolated onset, which leaves out the tail states that set these. HSE06's changes with composition were off by 18% of the measured changes (0.14 eV), within our bar of 50%. With no bar set, for InGaZnO₄ and Ga₂O₃ the root of DD-PBE0's ε∞ was 3 to 5% under the refractive index at 620 to 980 nm, and that ε∞ with the ions' part was 1 and 10% over the static permittivity. The masses and edges weren't checked."], "members": [{"member": "In:Ga:Zn = 0:1:2, cooled at 30 K/ps", "note": "r²SCAN's standard error over 7 cells is 0.04. The two DD hybrids take 1/ε∞ = 0.302.", "r²SCAN": 1.54, "TASK": 2.59, "HSE06": 2.76, "HISS": 3.67, "DD-PBE0": 3.98, "DD-RSH-CAM": 4.81, "G₀W₀ on r²SCAN": 3.38}, {"member": "In:Ga:Zn = 1:3:6, cooled at 10 K/ps", "note": "r²SCAN's standard error over 8 cells is 0.05. The two DD hybrids take 1/ε∞ = 0.288.", "r²SCAN": 1.45, "TASK": 2.44, "HSE06": 2.63, "HISS": 3.53, "DD-PBE0": 3.7, "DD-RSH-CAM": 4.53, "G₀W₀ on r²SCAN": 3.18}, {"member": "In:Ga:Zn = 1:1:2, cooled at 30 K/ps", "note": "r²SCAN's standard error over 8 cells is 0.02. The two DD hybrids take 1/ε∞ = 0.28.", "r²SCAN": 1.36, "TASK": 2.32, "HSE06": 2.49, "HISS": 3.4, "DD-PBE0": 3.48, "DD-RSH-CAM": 4.29, "G₀W₀ on r²SCAN": 2.95}, {"member": "In:Ga:Zn = 2:1:2, cooled at 10 K/ps", "note": "r²SCAN's standard error over 7 cells is 0.03. The two DD hybrids take 1/ε∞ = 0.265.", "r²SCAN": 1.21, "TASK": 2.14, "HSE06": 2.32, "HISS": 3.23, "DD-PBE0": 3.16, "DD-RSH-CAM": 3.98, "G₀W₀ on r²SCAN": 2.67}, {"member": "In:Ga:Zn = 3:1:2, cooled at 10 K/ps", "note": "r²SCAN's standard error over 7 cells is 0.03. The two DD hybrids take 1/ε∞ = 0.26.", "r²SCAN": 1.11, "TASK": 2.02, "HSE06": 2.19, "HISS": 3.1, "DD-PBE0": 2.98, "DD-RSH-CAM": 3.78, "G₀W₀ on r²SCAN": 2.52}], "agreement": {"margin": 0.1, "all methods": {"on_each_member's_sign": {"agree": 5, "disagree": 0}, "on_each_pair's_order": {"agree": 7, "disagree": 0, "too_close_to_tell": 3}}, "TASK against r²SCAN": {"on_each_member's_sign": {"agree": 5, "disagree": 0}, "on_each_pair's_order": {"agree": 7, "disagree": 0, "too_close_to_tell": 3}, "mean_difference": 0.968, "mean_absolute_difference_as_percent_of_the_mean_size": 72.6, "mean_absolute_difference_in_changes_between_members_as_percent_of_their_mean_size": 30.9}, "HSE06 against r²SCAN": {"on_each_member's_sign": {"agree": 5, "disagree": 0}, "on_each_pair's_order": {"agree": 7, "disagree": 0, "too_close_to_tell": 3}, "mean_difference": 1.14, "mean_absolute_difference_as_percent_of_the_mean_size": 85.8, "mean_absolute_difference_in_changes_between_members_as_percent_of_their_mean_size": 31.8}, "HISS against r²SCAN": {"on_each_member's_sign": {"agree": 5, "disagree": 0}, "on_each_pair's_order": {"agree": 7, "disagree": 0, "too_close_to_tell": 3}, "mean_difference": 2.05, "mean_absolute_difference_as_percent_of_the_mean_size": 153.8, "mean_absolute_difference_in_changes_between_members_as_percent_of_their_mean_size": 30.9}, "DD-PBE0 against r²SCAN": {"on_each_member's_sign": {"agree": 5, "disagree": 0}, "on_each_pair's_order": {"agree": 7, "disagree": 0, "too_close_to_tell": 3}, "mean_difference": 2.13, "mean_absolute_difference_as_percent_of_the_mean_size": 159.4, "mean_absolute_difference_in_changes_between_members_as_percent_of_their_mean_size": 130.9}, "DD-RSH-CAM against r²SCAN": {"on_each_member's_sign": {"agree": 5, "disagree": 0}, "on_each_pair's_order": {"agree": 7, "disagree": 0, "too_close_to_tell": 3}, "mean_difference": 2.94, "mean_absolute_difference_as_percent_of_the_mean_size": 220.7, "mean_absolute_difference_in_changes_between_members_as_percent_of_their_mean_size": 137.3}, "G₀W₀ on r²SCAN against r²SCAN": {"on_each_member's_sign": {"agree": 5, "disagree": 0}, "on_each_pair's_order": {"agree": 7, "disagree": 0, "too_close_to_tell": 3}, "mean_difference": 1.61, "mean_absolute_difference_as_percent_of_the_mean_size": 120.4, "mean_absolute_difference_in_changes_between_members_as_percent_of_their_mean_size": 102.7}}}, {"quantity": "valence edge against a reference at the O atoms, in eV", "methods_and_checks": ["Plane-wave PAW calculations in the DFT code, on periodic amorphous cells of about 72 metal atoms, which a learned potential quenched and r²SCAN relaxed. The other methods are single points there, and the nuclei are at rest. DD-PBE0 has 1/ε∞ of exact exchange, and HISS is a double range-separated hybrid. DD-RSH-CAM has Thomas and Fermi's range here, counting the d shells, which isn't fitted to ε(q) as the published method's is. Each value is from six to eight cells, which the methods share, so they can agree on a difference that is only the cells' scatter. Cells that began to crystallise were dropped, and r²SCAN aged the rest by keeping the lower forms that passing defects set off. Real films are sputtered or grown, and not quenched. An edge's zero is the electrostatic potential within 0.5 Å of the O nuclei, less the free atom's, as a mean. It depends on the PAW datasets, so only changes between films in one method mean anything. Those aren't band offsets, since the zero moves with O's neighbours, as a core level does. Before any ageing, eight cells of InGaZnO₄ that were three times as large had mean gaps at Γ 11 ± 4% narrower in r²SCAN and 7 ± 2% in HSE06 than eight of this size (with standard errors). So the gap isn't converged in size, probably since a larger cell holds a deeper tail state."], "members": [{"member": "In:Ga:Zn = 0:1:2, cooled at 30 K/ps", "note": "r²SCAN's standard error over 7 cells is 0.04. The two DD hybrids take 1/ε∞ = 0.302.", "r²SCAN": -9.98, "TASK": -10.45, "HSE06": -10.86, "HISS": -11.87, "DD-PBE0": -11.66, "DD-RSH-CAM": -12.51}, {"member": "In:Ga:Zn = 1:3:6, cooled at 10 K/ps", "note": "r²SCAN's standard error over 8 cells is 0.04. The two DD hybrids take 1/ε∞ = 0.288.", "r²SCAN": -10.04, "TASK": -10.52, "HSE06": -10.91, "HISS": -11.92, "DD-PBE0": -11.6, "DD-RSH-CAM": -12.46}, {"member": "In:Ga:Zn = 1:1:2, cooled at 30 K/ps", "note": "r²SCAN's standard error over 8 cells is 0.009. The two DD hybrids take 1/ε∞ = 0.28.", "r²SCAN": -10.12, "TASK": -10.61, "HSE06": -10.96, "HISS": -11.98, "DD-PBE0": -11.59, "DD-RSH-CAM": -12.44}, {"member": "In:Ga:Zn = 2:1:2, cooled at 10 K/ps", "note": "r²SCAN's standard error over 7 cells is 0.03. The two DD hybrids take 1/ε∞ = 0.265.", "r²SCAN": -10.16, "TASK": -10.67, "HSE06": -11.0, "HISS": -12.02, "DD-PBE0": -11.52, "DD-RSH-CAM": -12.37}, {"member": "In:Ga:Zn = 3:1:2, cooled at 10 K/ps", "note": "r²SCAN's standard error over 7 cells is 0.02. The two DD hybrids take 1/ε∞ = 0.26.", "r²SCAN": -10.18, "TASK": -10.68, "HSE06": -11.0, "HISS": -12.02, "DD-PBE0": -11.48, "DD-RSH-CAM": -12.31}], "agreement": {"margin": 0.09, "all methods": {"on_each_member's_sign": {"agree": 5, "disagree": 0}, "on_each_pair's_order": {"agree": 0, "disagree": 3, "too_close_to_tell": 7}}, "TASK against r²SCAN": {"on_each_member's_sign": {"agree": 5, "disagree": 0}, "on_each_pair's_order": {"agree": 5, "disagree": 0, "too_close_to_tell": 5}, "mean_difference": -0.49, "mean_absolute_difference_as_percent_of_the_mean_size": 4.9, "mean_absolute_difference_in_changes_between_members_as_percent_of_their_mean_size": 19.2}, "HSE06 against r²SCAN": {"on_each_member's_sign": {"agree": 5, "disagree": 0}, "on_each_pair's_order": {"agree": 3, "disagree": 0, "too_close_to_tell": 7}, "mean_difference": -0.85, "mean_absolute_difference_as_percent_of_the_mean_size": 8.4, "mean_absolute_difference_in_changes_between_members_as_percent_of_their_mean_size": 28.8}, "HISS against r²SCAN": {"on_each_member's_sign": {"agree": 5, "disagree": 0}, "on_each_pair's_order": {"agree": 5, "disagree": 0, "too_close_to_tell": 5}, "mean_difference": -1.87, "mean_absolute_difference_as_percent_of_the_mean_size": 18.5, "mean_absolute_difference_in_changes_between_members_as_percent_of_their_mean_size": 23.1}, "DD-PBE0 against r²SCAN": {"on_each_member's_sign": {"agree": 5, "disagree": 0}, "on_each_pair's_order": {"agree": 0, "disagree": 3, "too_close_to_tell": 7}, "mean_difference": -1.47, "mean_absolute_difference_as_percent_of_the_mean_size": 14.6, "mean_absolute_difference_in_changes_between_members_as_percent_of_their_mean_size": 184.6}, "DD-RSH-CAM against r²SCAN": {"on_each_member's_sign": {"agree": 5, "disagree": 0}, "on_each_pair's_order": {"agree": 0, "disagree": 3, "too_close_to_tell": 7}, "mean_difference": -2.32, "mean_absolute_difference_as_percent_of_the_mean_size": 23.0, "mean_absolute_difference_in_changes_between_members_as_percent_of_their_mean_size": 194.2}}}, {"quantity": "conduction edge against a reference at the O atoms, in eV", "methods_and_checks": ["Plane-wave PAW calculations in the DFT code, on periodic amorphous cells of about 72 metal atoms, which a learned potential quenched and r²SCAN relaxed. The other methods are single points there, and the nuclei are at rest. DD-PBE0 has 1/ε∞ of exact exchange, and HISS is a double range-separated hybrid. DD-RSH-CAM has Thomas and Fermi's range here, counting the d shells, which isn't fitted to ε(q) as the published method's is. Each value is from six to eight cells, which the methods share, so they can agree on a difference that is only the cells' scatter. Cells that began to crystallise were dropped, and r²SCAN aged the rest by keeping the lower forms that passing defects set off. Real films are sputtered or grown, and not quenched. An edge's zero is the electrostatic potential within 0.5 Å of the O nuclei, less the free atom's, as a mean. It depends on the PAW datasets, so only changes between films in one method mean anything. Those aren't band offsets, since the zero moves with O's neighbours, as a core level does."], "members": [{"member": "In:Ga:Zn = 0:1:2, cooled at 30 K/ps", "note": "r²SCAN's standard error over 7 cells is 0.005. The two DD hybrids take 1/ε∞ = 0.302.", "r²SCAN": -8.43, "TASK": -7.86, "HSE06": -8.1, "HISS": -8.2, "DD-PBE0": -7.68, "DD-RSH-CAM": -7.71}, {"member": "In:Ga:Zn = 1:3:6, cooled at 10 K/ps", "note": "r²SCAN's standard error over 8 cells is 0.01. The two DD hybrids take 1/ε∞ = 0.288.", "r²SCAN": -8.6, "TASK": -8.08, "HSE06": -8.28, "HISS": -8.39, "DD-PBE0": -7.9, "DD-RSH-CAM": -7.93}, {"member": "In:Ga:Zn = 1:1:2, cooled at 30 K/ps", "note": "r²SCAN's standard error over 8 cells is 0.01. The two DD hybrids take 1/ε∞ = 0.28.", "r²SCAN": -8.77, "TASK": -8.29, "HSE06": -8.47, "HISS": -8.58, "DD-PBE0": -8.12, "DD-RSH-CAM": -8.15}, {"member": "In:Ga:Zn = 2:1:2, cooled at 10 K/ps", "note": "r²SCAN's standard error over 7 cells is 0.005. The two DD hybrids take 1/ε∞ = 0.265.", "r²SCAN": -8.96, "TASK": -8.53, "HSE06": -8.68, "HISS": -8.79, "DD-PBE0": -8.36, "DD-RSH-CAM": -8.39}, {"member": "In:Ga:Zn = 3:1:2, cooled at 10 K/ps", "note": "r²SCAN's standard error over 7 cells is 0.008. The two DD hybrids take 1/ε∞ = 0.26.", "r²SCAN": -9.07, "TASK": -8.67, "HSE06": -8.81, "HISS": -8.92, "DD-PBE0": -8.5, "DD-RSH-CAM": -8.54}], "agreement": {"margin": 0.03, "all methods": {"on_each_member's_sign": {"agree": 5, "disagree": 0}, "on_each_pair's_order": {"agree": 10, "disagree": 0}}, "TASK against r²SCAN": {"on_each_member's_sign": {"agree": 5, "disagree": 0}, "on_each_pair's_order": {"agree": 10, "disagree": 0}, "mean_difference": 0.48, "mean_absolute_difference_as_percent_of_the_mean_size": 5.5, "mean_absolute_difference_in_changes_between_members_as_percent_of_their_mean_size": 26.2}, "HSE06 against r²SCAN": {"on_each_member's_sign": {"agree": 5, "disagree": 0}, "on_each_pair's_order": {"agree": 10, "disagree": 0}, "mean_difference": 0.298, "mean_absolute_difference_as_percent_of_the_mean_size": 3.4, "mean_absolute_difference_in_changes_between_members_as_percent_of_their_mean_size": 11.0}, "HISS against r²SCAN": {"on_each_member's_sign": {"agree": 5, "disagree": 0}, "on_each_pair's_order": {"agree": 10, "disagree": 0}, "mean_difference": 0.19, "mean_absolute_difference_as_percent_of_the_mean_size": 2.2, "mean_absolute_difference_in_changes_between_members_as_percent_of_their_mean_size": 12.2}, "DD-PBE0 against r²SCAN": {"on_each_member's_sign": {"agree": 5, "disagree": 0}, "on_each_pair's_order": {"agree": 10, "disagree": 0}, "mean_difference": 0.654, "mean_absolute_difference_as_percent_of_the_mean_size": 7.5, "mean_absolute_difference_in_changes_between_members_as_percent_of_their_mean_size": 28.0}, "DD-RSH-CAM against r²SCAN": {"on_each_member's_sign": {"agree": 5, "disagree": 0}, "on_each_pair's_order": {"agree": 10, "disagree": 0}, "mean_difference": 0.622, "mean_absolute_difference_as_percent_of_the_mean_size": 7.1, "mean_absolute_difference_in_changes_between_members_as_percent_of_their_mean_size": 29.3}}}, {"quantity": "electron's effective mass, in m₀", "methods_and_checks": ["Plane-wave PAW calculations in the DFT code, on periodic amorphous cells of about 72 metal atoms, which a learned potential quenched and r²SCAN relaxed. The other methods are single points there, and the nuclei are at rest. Each value is from six to eight cells, which the methods share, so they can agree on a difference that is only the cells' scatter. Cells that began to crystallise were dropped, and r²SCAN aged the rest by keeping the lower forms that passing defects set off. Real films are sputtered or grown, and not quenched. The mass is the mean of three at the conduction band's minimum, with no carriers."], "members": [{"member": "In:Ga:Zn = 0:1:2, cooled at 30 K/ps", "note": "r²SCAN's standard error over 7 cells is 0.003.", "r²SCAN": 0.263, "TASK": 0.324, "HSE06": 0.294}, {"member": "In:Ga:Zn = 1:3:6, cooled at 10 K/ps", "note": "r²SCAN's standard error over 8 cells is 0.002.", "r²SCAN": 0.246, "TASK": 0.308, "HSE06": 0.278}, {"member": "In:Ga:Zn = 1:1:2, cooled at 30 K/ps", "note": "r²SCAN's standard error over 8 cells is 0.002.", "r²SCAN": 0.238, "TASK": 0.299, "HSE06": 0.268}, {"member": "In:Ga:Zn = 2:1:2, cooled at 10 K/ps", "note": "r²SCAN's standard error over 7 cells is 0.002.", "r²SCAN": 0.219, "TASK": 0.275, "HSE06": 0.247}, {"member": "In:Ga:Zn = 3:1:2, cooled at 10 K/ps", "note": "r²SCAN's standard error over 7 cells is 0.002.", "r²SCAN": 0.213, "TASK": 0.268, "HSE06": 0.241}], "agreement": {"margin": 0.004, "all methods": {"on_each_member's_sign": {"agree": 5, "disagree": 0}, "on_each_pair's_order": {"agree": 10, "disagree": 0}}, "TASK against r²SCAN": {"on_each_member's_sign": {"agree": 5, "disagree": 0}, "on_each_pair's_order": {"agree": 10, "disagree": 0}, "mean_difference": 0.059, "mean_absolute_difference_as_percent_of_the_mean_size": 25.0, "mean_absolute_difference_in_changes_between_members_as_percent_of_their_mean_size": 15.0}, "HSE06 against r²SCAN": {"on_each_member's_sign": {"agree": 5, "disagree": 0}, "on_each_pair's_order": {"agree": 10, "disagree": 0}, "mean_difference": 0.0298, "mean_absolute_difference_as_percent_of_the_mean_size": 12.6, "mean_absolute_difference_in_changes_between_members_as_percent_of_their_mean_size": 8.7}}}, {"quantity": "optical permittivity ε∞", "methods_and_checks": ["Plane-wave PAW calculations in the DFT code, on periodic amorphous cells of about 72 metal atoms, which a learned potential quenched and r²SCAN relaxed. The other methods are single points there, and the nuclei are at rest. Each value is from six to eight cells, which the methods share, so they can agree on a difference that is only the cells' scatter. Cells that began to crystallise were dropped, and r²SCAN aged the rest by keeping the lower forms that passing defects set off. Real films are sputtered or grown, and not quenched. DD-PBE0's share of exact exchange is here 1.11 over r²SCAN's ε∞ of the cell."], "members": [{"member": "In:Ga:Zn = 0:1:2, cooled at 30 K/ps", "note": "r²SCAN's standard error over 7 cells is 0.02.", "r²SCAN": 3.76, "DD-PBE0": 3.31}, {"member": "In:Ga:Zn = 1:3:6, cooled at 10 K/ps", "note": "r²SCAN's standard error over 8 cells is 0.02.", "r²SCAN": 3.93, "DD-PBE0": 3.47}, {"member": "In:Ga:Zn = 1:1:2, cooled at 30 K/ps", "note": "r²SCAN's standard error over 8 cells is 0.03.", "r²SCAN": 4.01, "DD-PBE0": 3.57}, {"member": "In:Ga:Zn = 2:1:2, cooled at 10 K/ps", "note": "r²SCAN's standard error over 7 cells is 0.02.", "r²SCAN": 4.21, "DD-PBE0": 3.77}, {"member": "In:Ga:Zn = 3:1:2, cooled at 10 K/ps", "note": "r²SCAN's standard error over 7 cells is 0.02.", "r²SCAN": 4.28, "DD-PBE0": 3.85}], "agreement": {"margin": 0.05, "DD-PBE0 against r²SCAN": {"on_each_member's_sign": {"agree": 5, "disagree": 0}, "on_each_pair's_order": {"agree": 10, "disagree": 0}, "mean_difference": -0.444, "mean_absolute_difference_as_percent_of_the_mean_size": 11.0, "mean_absolute_difference_in_changes_between_members_as_percent_of_their_mean_size": 5.3}}}, {"quantity": "ions' part of the static permittivity", "methods_and_checks": ["Plane-wave PAW calculations in the DFT code, on periodic amorphous cells of about 72 metal atoms, which a learned potential quenched and r²SCAN relaxed. The other methods are single points there, and the nuclei are at rest. Each value is from six to eight cells, which the methods share, so they can agree on a difference that is only the cells' scatter. Cells that began to crystallise were dropped, and r²SCAN aged the rest by keeping the lower forms that passing defects set off. Real films are sputtered or grown, and not quenched. The ions' part is harmonic and at fixed strain, and one soft mode can raise it greatly, so a film's is its cells' median."], "members": [{"member": "In:Ga:Zn = 0:1:2, cooled at 30 K/ps", "note": "r²SCAN's standard error over 7 cells is 0.2.", "r²SCAN": 7.3}, {"member": "In:Ga:Zn = 1:3:6, cooled at 10 K/ps", "note": "r²SCAN's standard error over 8 cells is 0.3.", "r²SCAN": 8.2}, {"member": "In:Ga:Zn = 1:1:2, cooled at 30 K/ps", "note": "r²SCAN's standard error over 8 cells is 0.4.", "r²SCAN": 8.0}, {"member": "In:Ga:Zn = 2:1:2, cooled at 10 K/ps", "note": "r²SCAN's standard error over 7 cells is 0.5.", "r²SCAN": 9.5}, {"member": "In:Ga:Zn = 3:1:2, cooled at 10 K/ps", "note": "r²SCAN's standard error over 7 cells is 0.6.", "r²SCAN": 10.0}]}, {"quantity": "density, in g/cm³", "methods_and_checks": ["Plane-wave PAW calculations in the DFT code, on periodic amorphous cells of about 72 metal atoms, which a learned potential quenched and r²SCAN relaxed. The other methods are single points there, and the nuclei are at rest. Each value is from six to eight cells, which the methods share, so they can agree on a difference that is only the cells' scatter. Cells that began to crystallise were dropped, and r²SCAN aged the rest by keeping the lower forms that passing defects set off. Real films are sputtered or grown, and not quenched."], "members": [{"member": "In:Ga:Zn = 0:1:2, cooled at 30 K/ps", "note": "r²SCAN's standard error over 7 cells is 0.03.", "r²SCAN": 5.14}, {"member": "In:Ga:Zn = 1:3:6, cooled at 10 K/ps", "note": "r²SCAN's standard error over 8 cells is 0.04.", "r²SCAN": 5.44}, {"member": "In:Ga:Zn = 1:1:2, cooled at 30 K/ps", "note": "r²SCAN's standard error over 8 cells is 0.04.", "r²SCAN": 5.67}, {"member": "In:Ga:Zn = 2:1:2, cooled at 10 K/ps", "note": "r²SCAN's standard error over 7 cells is 0.03.", "r²SCAN": 6.03}, {"member": "In:Ga:Zn = 3:1:2, cooled at 10 K/ps", "note": "r²SCAN's standard error over 7 cells is 0.04.", "r²SCAN": 6.19}]}, {"quantity": "mean Ga–O bond, in Å", "methods_and_checks": ["Plane-wave PAW calculations in the DFT code, on periodic amorphous cells of about 72 metal atoms, which a learned potential quenched and r²SCAN relaxed. The other methods are single points there, and the nuclei are at rest. Each value is from six to eight cells, which the methods share, so they can agree on a difference that is only the cells' scatter. Cells that began to crystallise were dropped, and r²SCAN aged the rest by keeping the lower forms that passing defects set off. Real films are sputtered or grown, and not quenched. A metal atom is bonded to each O within 2.65 Å for In, 2.4 for Ga and 2.5 for Zn."], "members": [{"member": "In:Ga:Zn = 0:1:2, cooled at 30 K/ps", "note": "r²SCAN's standard error over 7 cells is 0.004.", "r²SCAN": 1.869}, {"member": "In:Ga:Zn = 1:3:6, cooled at 10 K/ps", "note": "r²SCAN's standard error over 8 cells is 0.004.", "r²SCAN": 1.871}, {"member": "In:Ga:Zn = 1:1:2, cooled at 30 K/ps", "note": "r²SCAN's standard error over 8 cells is 0.004.", "r²SCAN": 1.871}, {"member": "In:Ga:Zn = 2:1:2, cooled at 10 K/ps", "note": "r²SCAN's standard error over 7 cells is 0.005.", "r²SCAN": 1.895}, {"member": "In:Ga:Zn = 3:1:2, cooled at 10 K/ps", "note": "r²SCAN's standard error over 7 cells is 0.006.", "r²SCAN": 1.888}]}, {"quantity": "mean Zn–O bond, in Å", "methods_and_checks": ["Plane-wave PAW calculations in the DFT code, on periodic amorphous cells of about 72 metal atoms, which a learned potential quenched and r²SCAN relaxed. The other methods are single points there, and the nuclei are at rest. Each value is from six to eight cells, which the methods share, so they can agree on a difference that is only the cells' scatter. Cells that began to crystallise were dropped, and r²SCAN aged the rest by keeping the lower forms that passing defects set off. Real films are sputtered or grown, and not quenched. A metal atom is bonded to each O within 2.65 Å for In, 2.4 for Ga and 2.5 for Zn."], "members": [{"member": "In:Ga:Zn = 0:1:2, cooled at 30 K/ps", "note": "r²SCAN's standard error over 7 cells is 0.004.", "r²SCAN": 1.999}, {"member": "In:Ga:Zn = 1:3:6, cooled at 10 K/ps", "note": "r²SCAN's standard error over 8 cells is 0.004.", "r²SCAN": 2.006}, {"member": "In:Ga:Zn = 1:1:2, cooled at 30 K/ps", "note": "r²SCAN's standard error over 8 cells is 0.003.", "r²SCAN": 2.006}, {"member": "In:Ga:Zn = 2:1:2, cooled at 10 K/ps", "note": "r²SCAN's standard error over 7 cells is 0.004.", "r²SCAN": 2.011}, {"member": "In:Ga:Zn = 3:1:2, cooled at 10 K/ps", "note": "r²SCAN's standard error over 7 cells is 0.005.", "r²SCAN": 2.011}]}, {"quantity": "mean number of bonds of Ga", "methods_and_checks": ["Plane-wave PAW calculations in the DFT code, on periodic amorphous cells of about 72 metal atoms, which a learned potential quenched and r²SCAN relaxed. The other methods are single points there, and the nuclei are at rest. Each value is from six to eight cells, which the methods share, so they can agree on a difference that is only the cells' scatter. Cells that began to crystallise were dropped, and r²SCAN aged the rest by keeping the lower forms that passing defects set off. Real films are sputtered or grown, and not quenched. A metal atom is bonded to each O within 2.65 Å for In, 2.4 for Ga and 2.5 for Zn."], "members": [{"member": "In:Ga:Zn = 0:1:2, cooled at 30 K/ps", "note": "r²SCAN's standard error over 7 cells is 0.03.", "r²SCAN": 4.14}, {"member": "In:Ga:Zn = 1:3:6, cooled at 10 K/ps", "note": "r²SCAN's standard error over 8 cells is 0.03.", "r²SCAN": 4.15}, {"member": "In:Ga:Zn = 1:1:2, cooled at 30 K/ps", "note": "r²SCAN's standard error over 8 cells is 0.03.", "r²SCAN": 4.15}, {"member": "In:Ga:Zn = 2:1:2, cooled at 10 K/ps", "note": "r²SCAN's standard error over 7 cells is 0.05.", "r²SCAN": 4.38}, {"member": "In:Ga:Zn = 3:1:2, cooled at 10 K/ps", "note": "r²SCAN's standard error over 7 cells is 0.05.", "r²SCAN": 4.3}]}, {"quantity": "mean number of bonds of Zn", "methods_and_checks": ["Plane-wave PAW calculations in the DFT code, on periodic amorphous cells of about 72 metal atoms, which a learned potential quenched and r²SCAN relaxed. The other methods are single points there, and the nuclei are at rest. Each value is from six to eight cells, which the methods share, so they can agree on a difference that is only the cells' scatter. Cells that began to crystallise were dropped, and r²SCAN aged the rest by keeping the lower forms that passing defects set off. Real films are sputtered or grown, and not quenched. A metal atom is bonded to each O within 2.65 Å for In, 2.4 for Ga and 2.5 for Zn."], "members": [{"member": "In:Ga:Zn = 0:1:2, cooled at 30 K/ps", "note": "r²SCAN's standard error over 7 cells is 0.03.", "r²SCAN": 4.07}, {"member": "In:Ga:Zn = 1:3:6, cooled at 10 K/ps", "note": "r²SCAN's standard error over 8 cells is 0.03.", "r²SCAN": 4.13}, {"member": "In:Ga:Zn = 1:1:2, cooled at 30 K/ps", "note": "r²SCAN's standard error over 8 cells is 0.03.", "r²SCAN": 4.14}, {"member": "In:Ga:Zn = 2:1:2, cooled at 10 K/ps", "note": "r²SCAN's standard error over 7 cells is 0.03.", "r²SCAN": 4.22}, {"member": "In:Ga:Zn = 3:1:2, cooled at 10 K/ps", "note": "r²SCAN's standard error over 7 cells is 0.04.", "r²SCAN": 4.22}]}, {"quantity": "mean number of bonds of O", "methods_and_checks": ["Plane-wave PAW calculations in the DFT code, on periodic amorphous cells of about 72 metal atoms, which a learned potential quenched and r²SCAN relaxed. The other methods are single points there, and the nuclei are at rest. Each value is from six to eight cells, which the methods share, so they can agree on a difference that is only the cells' scatter. Cells that began to crystallise were dropped, and r²SCAN aged the rest by keeping the lower forms that passing defects set off. Real films are sputtered or grown, and not quenched. A metal atom is bonded to each O within 2.65 Å for In, 2.4 for Ga and 2.5 for Zn."], "members": [{"member": "In:Ga:Zn = 0:1:2, cooled at 30 K/ps", "note": "r²SCAN's standard error over 7 cells is 0.02.", "r²SCAN": 3.51}, {"member": "In:Ga:Zn = 1:3:6, cooled at 10 K/ps", "note": "r²SCAN's standard error over 8 cells is 0.03.", "r²SCAN": 3.55}, {"member": "In:Ga:Zn = 1:1:2, cooled at 30 K/ps", "note": "r²SCAN's standard error over 8 cells is 0.01.", "r²SCAN": 3.57}, {"member": "In:Ga:Zn = 2:1:2, cooled at 10 K/ps", "note": "r²SCAN's standard error over 7 cells is 0.02.", "r²SCAN": 3.64}, {"member": "In:Ga:Zn = 3:1:2, cooled at 10 K/ps", "note": "r²SCAN's standard error over 7 cells is 0.03.", "r²SCAN": 3.65}]}, {"quantity": "mean In–O bond, in Å", "methods_and_checks": ["Plane-wave PAW calculations in the DFT code, on periodic amorphous cells of about 72 metal atoms, which a learned potential quenched and r²SCAN relaxed. The other methods are single points there, and the nuclei are at rest. Each value is from six to eight cells, which the methods share, so they can agree on a difference that is only the cells' scatter. Cells that began to crystallise were dropped, and r²SCAN aged the rest by keeping the lower forms that passing defects set off. Real films are sputtered or grown, and not quenched. A metal atom is bonded to each O within 2.65 Å for In, 2.4 for Ga and 2.5 for Zn."], "members": [{"member": "In:Ga:Zn = 1:3:6, cooled at 10 K/ps", "note": "r²SCAN's standard error over 8 cells is 0.008.", "r²SCAN": 2.172}, {"member": "In:Ga:Zn = 1:1:2, cooled at 30 K/ps", "note": "r²SCAN's standard error over 8 cells is 0.002.", "r²SCAN": 2.174}, {"member": "In:Ga:Zn = 2:1:2, cooled at 10 K/ps", "note": "r²SCAN's standard error over 7 cells is 0.003.", "r²SCAN": 2.177}, {"member": "In:Ga:Zn = 3:1:2, cooled at 10 K/ps", "note": "r²SCAN's standard error over 7 cells is 0.004.", "r²SCAN": 2.181}]}, {"quantity": "mean number of bonds of In", "methods_and_checks": ["Plane-wave PAW calculations in the DFT code, on periodic amorphous cells of about 72 metal atoms, which a learned potential quenched and r²SCAN relaxed. The other methods are single points there, and the nuclei are at rest. Each value is from six to eight cells, which the methods share, so they can agree on a difference that is only the cells' scatter. Cells that began to crystallise were dropped, and r²SCAN aged the rest by keeping the lower forms that passing defects set off. Real films are sputtered or grown, and not quenched. A metal atom is bonded to each O within 2.65 Å for In, 2.4 for Ga and 2.5 for Zn."], "members": [{"member": "In:Ga:Zn = 1:3:6, cooled at 10 K/ps", "note": "r²SCAN's standard error over 8 cells is 0.09.", "r²SCAN": 5.34}, {"member": "In:Ga:Zn = 1:1:2, cooled at 30 K/ps", "note": "r²SCAN's standard error over 8 cells is 0.04.", "r²SCAN": 5.43}, {"member": "In:Ga:Zn = 2:1:2, cooled at 10 K/ps", "note": "r²SCAN's standard error over 7 cells is 0.04.", "r²SCAN": 5.41}, {"member": "In:Ga:Zn = 3:1:2, cooled at 10 K/ps", "note": "r²SCAN's standard error over 7 cells is 0.05.", "r²SCAN": 5.48}]}]}